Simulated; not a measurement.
{"formula": "La2BiTe", "space_group": "I4_1/amd", "property": "relaxed structure and formation energy", "method": {"name": "r²SCAN+rVV10", "program": "our DFT code", "known_error": "On compounds with a large volume per atom in our tests, it missed measured formation enthalpies by 0.06 eV per atom and volumes by 1.7% on average. Its competing phases and elements may have used any of our builds. Put on one zero, their energies agreed within 0.13 meV per atom in nine of ten, but about one magnetic run in fifty ended in another state."}, "notes": ["A learned potential took the relaxation's first steps, and DFT finished it. No distortion of lower symmetry was looked for, except any that an order of spins or orbitals brings, so the crystal may be unstable against one.", "The values with spin–orbit coupling rest on a further run, with no atom moved. All the others leave it out. In our tests on six compounds, our DFT code and VASP differed by 0.01 eV per atom on average in the coupling's effect on the formation energy.", "The hull is built from a list of measured and predicted phases of these elements, in the same method. Most of those were relaxed by a learned potential and then loosely by DFT, which in a few left the potential's cell as it was.", "Without spin–orbit coupling, which lowers free atoms of Tl, Pb, Bi and Po, the cohesive energy is too high.", "The states at the Fermi level are averaged over about 0.1 eV.", "The formation energy is relative to double hcp La, rhombohedral Bi and trigonal Te.", "Our list of phases has no other structure of this formula, so none was compared."], "structure": {"origin_choice": 2, "cell": {"a": 6.542, "c": 13.1}, "sites": [["La", "8e", 0, 0.25, 0.1242], ["Bi", "4a", 0, 0.75, 0.125], ["Te", "4b", 0, 0.25, 0.375]], "relaxed_in": "r²SCAN+rVV10", "before_relaxation": {"source": "a calculated one from the Alexandria database", "space_group": "I4_1/amd", "origin_choice": 2, "cell": {"a": 6.57, "c": 13.13}, "sites": [["La", "8e", 0, 0.25, 0.1247], ["Bi", "4a", 0, 0.75, 0.125], ["Te", "4b", 0, 0.25, 0.375]]}}, "values": {"formation_energy_eV_per_atom": -1.598, "energy_above_hull_meV_per_atom": 0, "cohesive_energy_eV_per_atom": 4.98, "band_gap_eV": 0.0, "states_at_fermi_level_per_eV_per_atom": 0.47, "unenhanced_sommerfeld_coefficient_mJ_per_K2_per_mol_of_atoms": 1.11, "density_g_per_cm3": 7.28, "volume_Å3_per_atom": 35.04, "magnetic_order": "none", "formation_energy_with_spin_orbit_eV_per_atom": -1.587, "band_gap_with_spin_orbit_eV": 0.0, "states_at_fermi_level_with_spin_orbit_per_eV_per_atom": 0.48, "dimensions_of_bonding": 3, "is_polar": false, "nearest_neighbours_Å": {"La–Bi": 3.26, "La–Te": 3.27}, "neighbours": {"La": "3 Bi (1 at 3.26 and 2 at 3.27 Å) and 3 Te (2 at 3.27 and 1 at 3.29 Å)", "Bi": "6 La (2 at 3.26 and 4 at 3.27 Å) [octahedron]", "Te": "6 La (4 at 3.27 and 2 at 3.29 Å) [TeLa₆ octahedron]"}, "lowest_mixture_of_other_formulas": [{"formula": "La3Bi2Te", "space_group": "Immm", "share_of_atoms": 0.75, "formation_energy_eV_per_atom": -1.51, "structure_is_from": "OQMD"}, {"formula": "LaTe", "space_group": "Fm-3m", "share_of_atoms": 0.25, "formation_energy_eV_per_atom": -1.842, "structure_is_from": "the Materials Project"}], "energy_above_that_mixture_meV_per_atom": -5}, "notes_on_the_results": {"notes": ["Through its 3 Te, La shares edges with 2 La, and corners with 11 La (La–Te–La 90 to 180°). That count leaves out Bi.", "The relaxed crystal is itself among the listed phases, one from Alexandria.", "No lower state came from starting with parallel spins."]}, "run_times": {"relaxation_and_ground_state": ["The learned potential PET-MAD, first guess at the structure, which DFT may not use (8 atoms): 13 s on 4 vCPUs (AMD EPYC).", "Our DFT code, r²SCAN+rVV10 single point, 4 runs (8 atoms): from 5 s (147 k-points, light settings) to 29 s (32 k-points, spin-polarised) on 4 vCPUs, summing to 54 s.", "Our DFT code, r²SCAN+rVV10 relaxation, 2 runs (8 atoms): 13 s (147 k-points, 5 steps) and 21 s (392 k-points, 4 steps) on 4 vCPUs.", "Our DFT code, r²SCAN+rVV10 single point with band energies (8 atoms, 144 k-points, bands at 90 k-points): 15 s on 4 vCPUs (AMD EPYC 9R45).", "Our DFT code, r²SCAN+rVV10 single point with density of states (8 atoms, 75 k-points, 600-point k-mesh for the density of states): 11 s on 4 vCPUs (AMD EPYC).", "Our DFT code, r²SCAN+rVV10+SOC single point with density of states (8 atoms, 75 k-points, 600-point k-mesh for the density of states): 71 s on 4 vCPUs (Intel Xeon Platinum 8375C).", "Together these used 13 vCPU-minutes."]}}